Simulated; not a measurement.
{"formula": "Nb3MnRu4", "space_group": "Pmmm", "property": "plasma frequency and Fermi velocity", "method": {"name": "r²SCAN", "program": "The DFT code and BoltzTraP2 26.3.1", "known_error": "In our tests on 28 metals, its plasma frequencies missed the measured ones by 13% in the median and were mostly too high, most of all in the magnets Fe and FeSn, at 1.7 and 2.6 times the measured."}, "notes": ["BoltzTraP2 interpolated the bands from 406 irreducible k-points. The sums over the Fermi surface are at 300 K, without spin–orbit coupling. The plasma frequency is Drude's, unscreened. All electrons are taken to have one mean free path λ, which isn't calculated. Correlations that make electrons heavier are left out.", "These are the figures of the magnetic order that is given, and can change much with that order.", "The remaining notes are on the crystal's structure and ground state.", "r²SCAN can give a metal moments that are too large, or that the real one lacks, and can choose the wrong order."], "values": {"plasma_frequency_eV": 3.43, "rms_fermi_velocity_1e5_m_per_s": 3.93, "resistivity_times_mean_free_path_1e-16_ohm_m2": 18.0, "lowest_plasma_frequency_eV": 1.76, "highest_plasma_frequency_eV": 4.06, "resistivity_times_mean_free_path_along_best_axis_1e-16_ohm_m2": 13.2, "resistivity_times_mean_free_path_along_worst_axis_1e-16_ohm_m2": 63.9, "spin_polarisation_of_current_percent": 4}, "structure": {"cell": {"a": 3.208, "b": 4.379, "c": 8.74}, "sites": [["Nb", "1a", 0, 0, 0], ["Nb", "2r", 0, 0.5, 0.2619], ["Mn", "1c", 0, 0, 0.5], ["Ru", "1f", 0.5, 0.5, 0], ["Ru", "1h", 0.5, 0.5, 0.5], ["Ru", "2s", 0.5, 0, 0.2465]], "relaxed_in": "r²SCAN", "starting_structure": "a calculated one from the Alexandria database"}, "ground_state": {"method": "r²SCAN", "program": "dft", "energy_above_hull_meV_per_atom": 5, "magnetic_order": "ferrimagnetic"}, "notes_on_the_results": {"notes": ["The plasma frequency is 4.06 eV along b, 3.98 along a and 1.76 along c, with a root mean square of 3.43.", "The resistivity times λ is 13.2 × 10⁻¹⁶ Ω m² along a, 13.3 along b and 63.9 along c, with a harmonic mean of 18.0.", "The mean plasma frequency is 2.48 eV for the majority spin and 2.38 eV for the minority spin, which add in squares. In these sums the two spins have 0.25 and 0.20 states per eV and atom, with root-mean-square velocities of 3.80 and 4.09 × 10⁵ m/s. With one relaxation time, the current's spin polarisation is 4%, in favour of the majority spin."]}, "run_times": {"this_property": ["r²SCAN single point with band energies, 6 runs (16 atoms, 352 k-points, spin-polarised): from 49 s (bands at 70 k-points) to 2.1 min (bands at 320 k-points) on 16 vCPUs (AMD EPYC), summing to 8.1 min.", "BoltzTraP2, band interpolation and Boltzmann transport, 3 runs (16 atoms, 40 bands): from 8 s (70 irreducible k-points) to 10 s (170 irreducible k-points) on 4 vCPUs (AMD EPYC), summing to 27 s.", "Together these used 2.2 vCPU-hours."]}}